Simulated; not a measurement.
{"formula": "NbOCl3", "space_group": "P4_2/mnm", "property": "orbital make-up of the electronic states", "method": {"name": "r²SCAN+rVV10, with Löwdin's projections of the states", "program": "our DFT code", "known_error": "In our tests on 61 crystals, our DFT code and VASP agreed within 0.05 eV on a centre and 1 point on a share nine times in ten, but another choice of orbitals often changes a share by 10 to 60% of itself, and typically moves a centre by 0.1 eV, or by 0.3 for an early metal's d and 0.7 for a metal's p."}, "notes": ["Our DFT code projects the states on free atoms' orbitals, made orthogonal by Löwdin's method, and our own script averages over energy, so counts and shares are approximate.", "A shell's centre is the mean energy of the middle 80% of its filled states, over all its element's atoms, and its marks are the means around their 10% and 90% points. Its count includes its share of the bonds, so a formally empty shell has one too.", "What a shell has below the lowest energy that is counted, as in the 2s bands of N, O and F, is left out, so its count can be short.", "Energies are from the valence-band top, and states are counted down to −12 eV. A shell may have gaps between its marks, so its centre is a mean and needn't be a level. Weight in a distant band can pull a mark far out, and the centre too.", "The shares of the highest filled and the lowest empty state are means over any states that are degenerate with them. Those within 0.3 eV can differ, since a flatter band nearby can outweigh that state.", "The rest of the states lies in shells that aren't named, such as most elements' outer s, or in no orbital, as between the atoms. Most metals' empty p shells aren't projected on, so their neighbours' counts and shares take in part of that weight.", "The remaining notes are on the crystal's structure and ground state.", "A measured crystal that otherwise matches it is reported with a distortion to a lower symmetry, which the calculated one lacks.", "The gap of a halide in r²SCAN+rVV10 is typically 25 to 35% too narrow, by our tests."], "caution": "The crystal's structure or ground state is in some doubt; see the notes after the results.", "structure": {"cell": {"a": 10.909, "c": 3.789}, "sites": [["Nb", "4f", 0.1273, 0.1273, 0], ["O", "4g", 0.3879, 0.6121, 0], ["Cl", "4g", 0.1069, 0.8931, 0], ["Cl", "8i", 0.108, 0.3352, 0]], "relaxed_in": "r²SCAN+rVV10", "starting_structure": "a calculated one from the Materials Project"}, "values": {"filled_shells": {"Nb 4d": {"electrons_per_atom": 2.8, "centre_eV": -2.96, "lower_mark_eV": -4.4, "upper_mark_eV": -1.3}, "O 2p": {"electrons_per_atom": 4.7, "centre_eV": -2.4, "lower_mark_eV": -4.7, "upper_mark_eV": -0.3}, "Cl 3p": {"electrons_per_atom": 5.3, "centre_eV": -1.45, "lower_mark_eV": -3.2, "upper_mark_eV": -0.3}}, "shares_within_0.3_eV_of_the_valence_band_top_percent": {"Cl 3p": 79, "O 2p": 19, "Nb 4d": 1, "the rest": 1}, "shares_within_0.3_eV_of_the_conduction_band_bottom_percent": {"Nb 4d": 74, "Cl 3p": 22, "O 2p": 1, "the rest": 3}, "shares_of_the_highest_filled_state_percent": {"Cl 3p": 74, "O 2p": 26, "the rest": 1}, "shares_of_the_lowest_empty_state_percent": {"Nb 4d": 81, "Cl 3p": 18, "the rest": 1}}, "ground_state": {"method": "r²SCAN+rVV10", "program": "our DFT code", "energy_above_hull_meV_per_atom": 5, "magnetic_order": "none"}, "notes_on_the_results": {"notes": ["The remaining notes are on the crystal's structure and ground state.", "The crystal lies 5 meV per atom above another structure of this formula, a measured one (COD 1535257) in space group P-42_1m."]}, "run_times": {"this_property": ["Our DFT code, r²SCAN+rVV10 single point with density of states (20 atoms, 63 k-points, 375-point k-mesh for the density of states): 13 s on 16 vCPUs (AMD EPYC)."]}}